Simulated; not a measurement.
{"formula": "Ba2P6O17", "space_group": "P2_1/c", "property": "spin–orbit splittings at the band edges", "method": {"name": "r²SCAN with spin–orbit coupling", "program": "dft", "known_error": "In our tests on 11 semiconductors with no atom heavier than tellurium, r²SCAN's split-off energies were typically 5% under the measured ones (in Carrier and Wei, arXiv:cond-mat/0403409), while its gaps are usually too narrow, and its spin splittings have had only one test against measurement (Sakano et al., arXiv:1205.3005)."}, "notes": ["The bands, and so the gap, were made self-consistent with spin–orbit coupling, with no atom moved.", "The crystal has an inversion, which with time reversal keeps every level twofold, so no band's spins are split.", "Coordinates of k are in the reciprocal axes of the conventional cell.", "The remaining notes are on the crystal's structure and ground state.", "The gap in r²SCAN is typically 20 to 30% too narrow, by our tests."], "structure": {"cell": {"a": 6.47, "b": 18.631, "c": 8.001, "beta": 109.55}, "sites": [["Ba", "4e", 0.4178, 0.0773, 0.6536], ["P", "4e", 0.0159, 0.0314, 0.188], ["P", "4e", 0.158, 0.6819, 0.0269], ["P", "4e", 0.1859, 0.671, 0.4082], ["O", "2a", 0, 0, 0], ["O", "4e", 0.0139, 0.1177, 0.1495], ["O", "4e", 0.0396, 0.1364, 0.5252], ["O", "4e", 0.0712, 0.7373, 0.4605], ["O", "4e", 0.1851, 0.5126, 0.2729], ["O", "4e", 0.2408, 0.6943, 0.2401], ["O", "4e", 0.239, 0.0158, 0.3157], ["O", "4e", 0.3529, 0.6656, 0.9774], ["O", "4e", 0.3805, 0.6448, 0.5492]], "relaxed_in": "r²SCAN", "starting_structure": "a calculated one from the Alexandria database"}, "values": {"r²SCAN_gap_without_the_coupling_eV": 6.02, "r²SCAN_gap_with_the_coupling_eV": 6.02, "valence_top_at": "near k = (0.17, 0, −0.5)", "conduction_bottom_at": "Γ", "valence_spin_splitting_meV": 0, "valence_spin_splitting_coefficient_α_eV_Å": 0, "conduction_spin_splitting_meV": 0, "conduction_spin_splitting_coefficient_α_eV_Å": 0}, "ground_state": {"method": "r²SCAN", "program": "dft", "energy_above_hull_meV_per_atom": 28, "magnetic_order": "none"}, "notes_on_the_results": {"notes": ["Without the coupling, neither edge is a threefold level that lies clear of the other bands, so no split-off energy is given.", "The remaining notes are on the crystal's structure and ground state.", "The crystal lies 28 meV per atom above another structure of this formula, one from the Materials Project in space group P2_1."]}, "run_times": {"this_property": ["r²SCAN+SOC single point with band energies (50 atoms, 10 k-points, with a search for the band edges over many further k-points): 43 s on 16 vCPUs (AMD EPYC)."]}}